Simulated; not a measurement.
{"series": "XPS lines: The electrode's outermost N site at interface 1, in a stack of amorphous HfO₂ between TiN(001) electrodes, by what takes it", "what_changes": "what takes it. The atom with the hole differs too, as each member says", "about": "These values are gathered from the members' own records, and the series may have further members that aren't given here. A pair of members is compared in the methods that have both. The methods disagree on it if two put it in opposite orders, each by more than any stated margin, and it's otherwise too close to tell if one is within that margin. Signs are counted likewise. A percentage is null where the mean size is within the margin. Agreement between methods doesn't show that they're right.", "quantities": [{"quantity": "the change that the defect makes in an atom's O 1s binding energy, in eV", "methods_and_checks": ["XPS binding energies by ΔSCF in VASP 6.6.1, with plane waves to 420 eV and PAW potentials, in the meta-GGA r²SCAN, the meta-GGA LAK and the GGA PBEsol, each self-consistent. A binding energy is the total energy with one core electron taken from one atom, less the ground state's, with the atoms held. The valence electrons relax about the hole. The hole is spherical and has no spin, and the other core electrons are frozen, so there are no multiplets, spin–orbit splittings, satellites or widths. The structures were relaxed beforehand in our DFT code's r²SCAN. The runs have the one k-point (¼, ¼, 0), 0.2 eV of Gaussian smearing and no spin. The electron goes to the Fermi level, so the cell stays neutral. The hole's periodic images are removed by this study's own model of a Gaussian charge between grounded plates, with the oxide's calculated optical permittivity. The metal's electrons screen the hole, partly on its own atom, whose gain is counted in the bands within about 1 eV of the Fermi level. Holes are made only in the metal and within about 5.5 Å of it, since in so small a cell a further one and its images can pull the oxide's conduction band down to the Fermi level. The defect has the lowest form that a search found near its site, from starts that were built by rule or proposed by learned potentials. It's named as it was built, and its bonds show what it became. Only a few of the added and near atoms have a hole. Most near ones were picked for a bond to an added atom or for the largest change of their potential in our DFT code, so they aren't typical. The Fermi level sets its charge. Its own images are removed by that model too, with the static permittivity and a charge that is fitted to the far atoms' levels. Each binding energy is calculated as a difference from the same line in a gas, and put on an absolute scale by the measured O 1s at 539.9 eV in H₂O (as given in Huang, J. Chem. Theory Comput., 20, 7990, 2024). A shift uses no measured value. Against measurements, this study's HSE06 values (r²SCAN's at metals) were off on average by 0.32 eV (28.4%) in 55 shifts of atoms at interfaces or defects (with the right sign in 50 of the 51 of 0.3 eV or more), 0.33 eV (12.1%) in 16 shifts between layers (with the right sign in 16 of the 16 of 0.3 eV or more) and 0.42 eV (42% of a typical shift of 1 eV) in 38 lines counted from another element's or from a metal's Fermi level. Our marks are 25% with nine right signs in ten for each of the first two groups, and 0.5 eV for the third. By those, the first misses. Without GeO₂'s values, whose miss led us to change Ge's PAW file, the first group was 0.29 eV (26.6%) off, and the first misses. 49 more measured values have no calculated one. A measured peak's assignment to a bonding is itself often inferred, and some were measured on another shell, as Ga's and Ge's 3d. Of the shifts in the first two groups, O's 12 were 0.50 eV (32.1%) off. As a test of the frozen core, HSE06's shifts between gas molecules were set against all-electron ΔSCF in PySCF: O 1s was, on average over 15 shifts, 0.02 eV (1%) off. Each value is one atom's, in one small model, and atoms of one bonding differ by a few tenths of an eV in a glass. The core is frozen but for the hole."], "members": [{"member": "Al in place of N (built at N113), 2.6 Å into the amorphous HfO₂ from the electrode's outer plane at interface 1: O153, bonded to the added Al, with bonds to two Hf and one Al", "note": "With the defect, Al290 lies 2.7 Å from the site of N113, on which it was put; 15 bonds beyond the defect's own atoms have formed or broken, so the changes include a rearrangement of the stack.", "r²SCAN": 1.22, "LAK": 1.2, "PBEsol": 1.19}, {"member": "O in place of N (built at N113), in the electrode's outer plane at interface 1: O150, 2.9 Å from the defect's centre, with bonds to two Hf and one Ti", "r²SCAN": 0.08, "LAK": 0.09, "PBEsol": 0.08}], "agreement": {"margin": 0.1, "all methods": {"on_each_member's_sign": {"agree": 1, "disagree": 0, "too_close_to_tell": 1}, "on_each_pair's_order": {"agree": 1, "disagree": 0}}, "LAK against r²SCAN": {"on_each_member's_sign": {"agree": 1, "disagree": 0, "too_close_to_tell": 1}, "on_each_pair's_order": {"agree": 1, "disagree": 0}, "mean_difference": -0.005, "mean_absolute_difference_as_percent_of_the_mean_size": 2.3, "mean_absolute_difference_in_changes_between_members_as_percent_of_their_mean_size": 2.6}, "PBEsol against r²SCAN": {"on_each_member's_sign": {"agree": 1, "disagree": 0, "too_close_to_tell": 1}, "on_each_pair's_order": {"agree": 1, "disagree": 0}, "mean_difference": -0.015, "mean_absolute_difference_as_percent_of_the_mean_size": 2.3, "mean_absolute_difference_in_changes_between_members_as_percent_of_their_mean_size": 2.6}}}, {"quantity": "the change that the defect makes in an atom's Ti 2p binding energy, in eV", "methods_and_checks": ["XPS binding energies by ΔSCF in VASP 6.6.1, with plane waves to 420 eV and PAW potentials, in the meta-GGA r²SCAN, the meta-GGA LAK and the GGA PBEsol, each self-consistent. A binding energy is the total energy with one core electron taken from one atom, less the ground state's, with the atoms held. The valence electrons relax about the hole. The hole is spherical and has no spin, and the other core electrons are frozen, so there are no multiplets, spin–orbit splittings, satellites or widths. The structures were relaxed beforehand in our DFT code's r²SCAN. The runs have the one k-point (¼, ¼, 0), 0.2 eV of Gaussian smearing and no spin. The electron goes to the Fermi level, so the cell stays neutral. The hole's periodic images are removed by this study's own model of a Gaussian charge between grounded plates, with the oxide's calculated optical permittivity. The metal's electrons screen the hole, partly on its own atom, whose gain is counted in the bands within about 1 eV of the Fermi level. Holes are made only in the metal and within about 5.5 Å of it, since in so small a cell a further one and its images can pull the oxide's conduction band down to the Fermi level. The defect has the lowest form that a search found near its site, from starts that were built by rule or proposed by learned potentials. It's named as it was built, and its bonds show what it became. Only a few of the added and near atoms have a hole. Most near ones were picked for a bond to an added atom or for the largest change of their potential in our DFT code, so they aren't typical. The Fermi level sets its charge. Its own images are removed by that model too, with the static permittivity and a charge that is fitted to the far atoms' levels. Each binding energy is calculated as a difference from the same line in a gas, and put on an absolute scale by the measured Ti 2p₃/₂ at 465.4 eV in TiCl₄ (as given in Kahk, Faraday Discuss., 236, 364, 2022). A shift uses no measured value. Against measurements, this study's HSE06 values (r²SCAN's at metals) were off on average by 0.32 eV (28.4%) in 55 shifts of atoms at interfaces or defects (with the right sign in 50 of the 51 of 0.3 eV or more), 0.33 eV (12.1%) in 16 shifts between layers (with the right sign in 16 of the 16 of 0.3 eV or more) and 0.42 eV (42% of a typical shift of 1 eV) in 38 lines counted from another element's or from a metal's Fermi level. Our marks are 25% with nine right signs in ten for each of the first two groups, and 0.5 eV for the third. By those, the first misses. Without GeO₂'s values, whose miss led us to change Ge's PAW file, the first group was 0.29 eV (26.6%) off, and the first misses. 49 more measured values have no calculated one. A measured peak's assignment to a bonding is itself often inferred, and some were measured on another shell, as Ga's and Ge's 3d. As a test of the frozen core, HSE06's shifts between gas molecules were set against all-electron ΔSCF in PySCF: Ti 2p was, in one shift, 0.29 eV (7%) too large. Each value is one atom's, in one small model, and atoms of one bonding differ by a few tenths of an eV in a glass. The core is frozen but for the hole."], "members": [{"member": "Al in place of N (built at N113), 2.6 Å into the amorphous HfO₂ from the electrode's outer plane at interface 1: Ti125, 3.5 Å from the defect's centre, with bonds to four N", "note": "With the defect, Al290 lies 2.7 Å from the site of N113, on which it was put; 15 bonds beyond the defect's own atoms have formed or broken, so the changes include a rearrangement of the stack.", "r²SCAN": -0.7, "LAK": -0.67, "PBEsol": -0.72}, {"member": "O in place of N (built at N113), in the electrode's outer plane at interface 1: Ti95, bonded to the added O, with bonds to five N and one O", "r²SCAN": 0.13, "LAK": 0.12, "PBEsol": 0.14}, {"member": "a vacancy of N (built at N113), in the electrode's outer plane at interface 1: Ti124, 2.3 Å from the defect's centre, with bonds to four N and one O", "r²SCAN": -0.24, "LAK": -0.22, "PBEsol": -0.26}], "agreement": {"margin": 0.1, "all methods": {"on_each_member's_sign": {"agree": 3, "disagree": 0}, "on_each_pair's_order": {"agree": 3, "disagree": 0}}, "LAK against r²SCAN": {"on_each_member's_sign": {"agree": 3, "disagree": 0}, "on_each_pair's_order": {"agree": 3, "disagree": 0}, "mean_difference": 0.0133, "mean_absolute_difference_as_percent_of_the_mean_size": 5.6, "mean_absolute_difference_in_changes_between_members_as_percent_of_their_mean_size": 4.8}, "PBEsol against r²SCAN": {"on_each_member's_sign": {"agree": 3, "disagree": 0}, "on_each_pair's_order": {"agree": 3, "disagree": 0}, "mean_difference": -0.01, "mean_absolute_difference_as_percent_of_the_mean_size": 4.7, "mean_absolute_difference_in_changes_between_members_as_percent_of_their_mean_size": 3.6}}}]}